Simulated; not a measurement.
{"about": "The threshold displacement energy is the least kinetic energy that one atom of a crystal has to be given for a defect to be left behind. It decides which ions and electrons damage the crystal in plasma etching, ion implantation and electron microscopy, and it depends strongly on the direction of the kick.", "case": "S, bonded to 3 W, in WS2 (2H structure), kicked in one direction (random direction 3, along [0.7 0.3 −1 0.48], 31° from pointing at a bonded neighbour)", "series": ["Displacing S, bonded to 3 W, in WS2 (2H structure), as the kick's direction (indexed in hexagonal axes) changes", "Displacing an atom X, bonded to 3 A, in crystals AX2 of the 2H structure, with the kick's direction fixed (random direction 3, along [0.7 0.3 −1 0.48], 31° from pointing at a bonded neighbour), as the crystal changes"], "method": "Born–Oppenheimer molecular dynamics in r²SCAN, in VASP (plane waves to 300 eV, the PAW files W_sv, S, the Γ point alone, no spin, and Gaussian smearing of 0.1 eV), in a cell of 150 atoms at the lattice constants of r²SCAN+rVV10. One atom of the relaxed crystal is given the kick, and our own velocity Verlet integrator moves the atoms on VASP's forces. Friction on the half of the atoms that lie farthest from the kick stands in for the rest of the crystal. A trajectory ends once every atom is back on a site of its own element, though not necessarily its first one, or once the damage has stopped changing. What is left is then relaxed, and counts as damage if an atom is still out of place and the cell lies over 0.5 eV above the perfect one. The kick is raised in strides of 20%, or more while no atom gets far, and the first stride that leaves damage is halved. Where an atom first went over 1.8 bonds and came back, at under two thirds of the threshold, the kicks 9.5% on either side are tried too. This is the bulk crystal, in which the next layer stops an atom that would leave a monolayer.", "limits": "The nuclei are classical and start at rest, with no thermal or zero-point motion, which would blur the threshold. The electrons stay in their lowest state without spin, so excited states and doping play no part. The cell as a whole is neutral, though a vacancy and an interstitial in it can take opposite charges. Damage counts as lasting if it's still there at the end, however small the barrier to its healing, so much of it may not survive at room temperature. A stronger kick doesn't always leave more damage, and a narrow window of damage can be missed between the kicks that were tried, or below them.", "tests_of_the_method": "The cell's size, the friction and the rules for ending a trajectory were tested without DFT, on 180 thresholds in eight classical models of Si, diamond, SiC, GaN, CdTe, quartz and MgO, against longer runs in cells of about 4,000 atoms with no friction, and with the damage relaxed in both. Of the thresholds for any damage, 60% were the same and 86% within 20%, but 8% differed by over a factor of 1.5, and those for a vacancy and an interstitial did about as well. In the same models a search in steps of 9.5% found a lower window of damage in a tenth of the cases, a median 30% lower. The PAW files' errors at short range are from two free atoms' energy in r²SCAN, in VASP at 400 eV, less that with all electrons, in PySCF. Of 24 relaxed vacancy–interstitial pairs that were drawn at random (in Al2O3, AlN, GaAs, Ge, MgO, Si3N4, SiC, SiGe, SiO2), and run for 0.5 ps at about 250 K, 24 lasted. ", "lab_check": "In crystals of this sort these thresholds haven't been checked against measurements. In oxides, the same method's least thresholds for O came out 60% and 72% under two measured ones.", "crystal_in_r²SCAN": {"name": "WS2 (2H structure)", "axes_in_which_directions_are_indexed_Å": {"a": [3.173, 0.0, 0.0], "b": [-1.587, 2.748, 0.0], "c": [0.0, 0.0, 12.453]}, "volume_per_atom_Å³": 18.1, "masses_Da": {"W": 183.84, "S": 32.06}, "shortest_distance_between_the_supercell's_images_Å": 15.0, "the_struck_atom's_bonds_Å": {"W": [2.41, 2.41, 2.41]}, "note": "The cell, and so its axes and volume, are r²SCAN+rVV10's.", "the_struck_atom's_Bader_charge": -0.68, "mean_Bader_charges": {"W": 1.37, "S": -0.68}}, "direction": {"name": "random direction 3, along [0.7 0.3 −1 0.48], 31° from pointing at a bonded neighbour", "unit_vector": [0.43, 0.462, 0.776], "atoms_near_its_line": [{"element": "W", "ahead_Å": 0.1, "aside_Å": 2.4}, {"element": "W", "ahead_Å": 1.47, "aside_Å": 1.91}, {"element": "W", "ahead_Å": 2.06, "aside_Å": 1.25}, {"element": "S", "ahead_Å": 2.42, "aside_Å": 1.97}, {"element": "W", "ahead_Å": 3.42, "aside_Å": 2.04}, {"element": "S", "ahead_Å": 3.79, "aside_Å": 2.34}, {"element": "S", "ahead_Å": 4.37, "aside_Å": 0.83}]}, "threshold_displacement_energy_in_r²SCAN": {"for_any_lasting_damage": {"eV": 53.8, "between_eV": [51.4, 56.3]}, "for_a_vacancy_and_an_interstitial": {"eV": 53.8, "between_eV": [51.4, 56.3]}, "about": "Each is the middle of the two kicks that it lies between. The second needs an empty site: one that is left over when as many sites as possible are each given an atom of their own, within 0.8 of their shortest bond, or 0.65 for an atom of another element that has a nearer site. The second is usually sought up to three times the first, or 153 eV. The first also counts switched bonds and swapped atoms, if they cost over 0.5 eV. Either counts damage among any of the crystal's elements, and not only the struck one."}, "kicks_tried_in_r²SCAN": [{"kick_eV": 6.91, "outcome": "no damage: the crystal healed", "farthest_move_of_the_struck_atom_Å": 0.92, "most_kinetic_energy_of_another_atom_eV": 1.4, "fs": 75, "steps": 26, "drift_in_energy_as_percent_of_the_kick": 0.2}, {"kick_eV": 11.9, "outcome": "no damage: the crystal healed", "farthest_move_of_the_struck_atom_Å": 1.59, "most_kinetic_energy_of_another_atom_eV": 2.6, "fs": 814, "steps": 267, "drift_in_energy_as_percent_of_the_kick": -1.9}, {"kick_eV": 14.3, "outcome": "no damage: the crystal healed", "farthest_move_of_the_struck_atom_Å": 2.43, "most_kinetic_energy_of_another_atom_eV": 3.1, "fs": 502, "steps": 126, "drift_in_energy_as_percent_of_the_kick": -2.6}, {"kick_eV": 17.2, "outcome": "no damage: the crystal healed", "farthest_move_of_the_struck_atom_Å": 2.73, "most_kinetic_energy_of_another_atom_eV": 3.7, "fs": 380, "steps": 106, "drift_in_energy_as_percent_of_the_kick": -1.5}, {"kick_eV": 20.6, "outcome": "no damage: the crystal healed", "farthest_move_of_the_struck_atom_Å": 2.06, "most_kinetic_energy_of_another_atom_eV": 4.4, "fs": 453, "steps": 118, "drift_in_energy_as_percent_of_the_kick": -1.7}, {"kick_eV": 24.8, "outcome": "no damage: the crystal healed", "farthest_move_of_the_struck_atom_Å": 2.68, "most_kinetic_energy_of_another_atom_eV": 5.5, "fs": 604, "steps": 167, "drift_in_energy_as_percent_of_the_kick": -0.6}, {"kick_eV": 29.7, "outcome": "no damage: the crystal healed", "farthest_move_of_the_struck_atom_Å": 2.96, "most_kinetic_energy_of_another_atom_eV": 6.3, "fs": 421, "steps": 114, "drift_in_energy_as_percent_of_the_kick": -1.1}, {"kick_eV": 35.7, "outcome": "no damage: the crystal healed", "farthest_move_of_the_struck_atom_Å": 2.51, "most_kinetic_energy_of_another_atom_eV": 6.6, "fs": 526, "steps": 165, "drift_in_energy_as_percent_of_the_kick": -0.9}, {"kick_eV": 42.8, "outcome": "no damage: the crystal healed", "farthest_move_of_the_struck_atom_Å": 2.85, "most_kinetic_energy_of_another_atom_eV": 7.7, "fs": 337, "steps": 123, "drift_in_energy_as_percent_of_the_kick": -0.9}, {"kick_eV": 51.4, "outcome": "no damage: the crystal healed, after 2 S atoms had changed places", "farthest_move_of_the_struck_atom_Å": 5.84, "most_kinetic_energy_of_another_atom_eV": 7.8, "fs": 402, "steps": 172, "drift_in_energy_as_percent_of_the_kick": -1.2}, {"kick_eV": 56.3, "outcome": "damage (empty sites: 1 S; atoms between sites or sharing one: 1 S)", "farthest_move_of_the_struck_atom_Å": 7.05, "most_kinetic_energy_of_another_atom_eV": 7.7, "stored_energy_eV": 6.5, "fs": 1371, "steps": 368, "drift_in_energy_as_percent_of_the_kick": -2.5}, {"kick_eV": 61.6, "outcome": "damage (empty sites: 1 S; atoms between sites or sharing one: 2 S)", "farthest_move_of_the_struck_atom_Å": 6.92, "most_kinetic_energy_of_another_atom_eV": 12.5, "stored_energy_eV": 7.16, "fs": 1831, "steps": 534, "drift_in_energy_as_percent_of_the_kick": -3.6}], "course_of_the_weakest_damaging_kick_in_r²SCAN": {"kick_eV": 56.3, "columns": ["fs", "the struck atom's distance from its site, Å", "its kinetic energy, eV", "the cell's potential energy, eV"], "rows": [[3.71, 0.67, 50.68, 5.58], [5.7, 1.01, 41.51, 14.59], [7.94, 1.33, 31.41, 23.77], [12.21, 1.85, 28.03, 22.12], [17.41, 2.47, 27.71, 17.7], [26.64, 3.43, 14.11, 24.79], [39.24, 4.24, 15.73, 17.09], [58.14, 5.54, 9.62, 32.65], [89.43, 6.57, 0.19, 40.23], [133.63, 6.21, 1.98, 39.52], [197.01, 7.0, 2.17, 32.36], [293.95, 6.59, 1.68, 34.09], [442.96, 6.42, 1.39, 28.12], [663.37, 6.65, 0.17, 23.34], [996.73, 6.5, 0.19, 17.82]], "highest_potential_energy": {"eV": 40.74, "as_percent_of_the_kick": 72, "fs": 83.1, "the_struck_atom's_distance_from_its_site_Å": 6.47}, "most_kinetic_energy_of_another_atom": {"element": "S", "eV": 7.73, "fs": 38.1}, "closest_approaches_Å": {"S–S": 1.6, "S–W": 1.5, "W–W": 2.24}, "error_of_the_PAW_files_for_two_free_atoms_that_close_as_percent_of_the_kick": {"S–S": -0.4, "S–W": -0.7, "W–W": 0.1}}, "what_it_leaves_in_r²SCAN": {"kick_eV": 56.3, "the_struck_atom_ends": "on another site of its own element, 6.7 Å from its start", "empty_sites": [{"element": "S", "from_the_struck_atom's_site_Å": 3.12}], "atoms_out_of_place": 1, "those_atoms": [{"atom": "another S (number 11)", "moved_Å": 2.32, "nearest_site": "S", "from_that_site_Å": 1.4, "from_the_nearest_empty_site_or_its_periodic_image_Å": 4.9, "neighbours_Å": [["S", 1.87], ["S", 2.59]]}], "atoms_that_took_a_like_atom's_site": 3, "stored_energy_eV": 6.5, "stored_as_percent_of_the_kick": 12}, "energies_by_method": {"about": "Single points in VASP, without spin, on the r²SCAN structures from the kick of 56.3 eV, each less the perfect cell's energy in the same method. They show how far the methods agree on the energies behind the threshold, and aren't thresholds themselves.", "potential_energy_of_its_highest_frame": {"r²SCAN": {"eV": 40.74}, "PBEsol": {"eV": 38.24, "percent_over_r²SCAN": -6.1}, "RPBE": {"eV": 39.67, "percent_over_r²SCAN": -2.6}, "HSE06": {"eV": 41.76, "percent_over_r²SCAN": 2.5}, "with_other_settings": {"r²SCAN on four k-points": {"eV": 40.69, "percent_over_r²SCAN": -0.1}, "r²SCAN at 500 eV, with the PAW files W_sv_GW, S_h": {"eV": 40.72, "percent_over_r²SCAN": 0.0}}, "the_methods_agree_on_its_sign": true}, "energy_stored_in_the_relaxed_damage": {"r²SCAN": {"eV": 6.5}, "PBEsol": {"eV": 6.06, "percent_over_r²SCAN": -6.8}, "RPBE": {"eV": 6.36, "percent_over_r²SCAN": -2.1}, "HSE06": {"eV": 6.57, "percent_over_r²SCAN": 1.1}, "with_other_settings": {"r²SCAN on four k-points": {"eV": 6.5, "percent_over_r²SCAN": 0.0}, "r²SCAN at 500 eV, with the PAW files W_sv_GW, S_h": {"eV": 6.5, "percent_over_r²SCAN": 0.0}}, "the_methods_agree_on_its_sign": true}, "spin": "In r²SCAN, a start from parallel moments on the atoms around the damage finds no lower state with spin."}, "projectiles_from_r²SCAN's_threshold_for_any_damage": {"about": "The least energy with which each could hand a free atom of this element 53.8 eV, in one head-on collision. These aren't a real ion's thresholds: it loses energy on its way in and pushes on several atoms at once, but in a compound can hand on more by way of another element's atom.", "ions_eV": {"H": 455.0, "He": 136.0, "B": 71.3, "F": 57.6, "Ar": 54.5, "As": 64.1, "Xe": 85.3}, "electron_keV": 521.0}, "structures": {"about": "Lengths are in Å, positions are Cartesian, and atoms are counted from 0.", "primitive_cell": {"symbols": ["W", "W", "S", "S", "S", "S"], "cell": [[3.1731, 0.0, 0.0], [-1.5865, 2.748, 0.0], [0.0, 0.0, 12.4532]], "positions": [[0.0, 1.832, 3.1133], [1.5865, 0.916, 9.3399], [0.0, 1.832, 7.7764], [1.5865, 0.916, 4.6768], [1.5865, 0.916, 1.5498], [0.0, 1.832, 10.9034]]}, "struck_atom_of_the_primitive_cell": 2, "supercell_in_primitive_vectors": [[3, 2, -1], [2, 3, 1], [5, 0, 0]], "struck_atom_of_the_supercell": {"number": 2, "starts_at": [0.0, 1.832, 7.779]}, "supercell_after_the_kick_of_56.3_eV": {"symbols": ["W", "W", "S", "S", "S", "S", "W", "W", "S", "S", "S", "S", "W", "W", "S", "S", "S", "S", "W", "W", "S", "S", "S", "S", "W", "W", "S", "S", "S", "S", "W", "W", "S", "S", "S", "S", "W", "W", "S", "S", "S", "S", "W", "W", "S", "S", "S", "S", "W", "W", "S", "S", "S", "S", "W", "W", "S", "S", "S", "S", "W", "W", "S", "S", "S", "S", "W", "W", "S", "S", "S", "S", "W", "W", "S", "S", "S", "S", "W", "W", "S", "S", "S", "S", "W", "W", "S", "S", "S", "S", "W", "W", "S", "S", "S", "S", "W", "W", "S", "S", "S", "S", "W", "W", "S", "S", "S", "S", "W", "W", "S", "S", "S", "S", "W", "W", "S", "S", "S", "S", "W", "W", "S", "S", "S", "S", "W", "W", "S", "S", "S", "S", "W", "W", "S", "S", "S", "S", "W", "W", "S", "S", "S", "S", "W", "W", "S", "S", "S", "S"], "cell": [[6.3462, 5.4959, -12.4532], [1.5865, 8.2439, 12.4532], [15.8654, 0.0, 0.0]], "positions": [[-0.01, 1.84, 3.12], [1.51, 0.94, 9.13], [1.63, 0.96, 14.17], [1.59, 0.93, 4.66], [1.57, 0.92, 1.55], [-0.04, 1.84, 7.59], [3.17, 1.84, 3.1], [4.75, 0.9, 9.19], [3.15, 1.82, 7.61], [4.75, 0.93, 4.67], [4.76, 0.92, 1.55], [4.52, 1.08, 12.63], [1.58, 4.59, 3.12], [3.14, 3.66, 9.19], [1.54, 4.6, 7.69], [3.16, 3.66, 4.67], [3.17, 3.69, 1.55], [1.57, 4.47, 10.81], [6.34, 1.84, 3.12], [7.96, 0.9, 9.24], [6.37, 1.83, 7.66], [7.91, 0.9, 4.69], [7.94, 0.94, 1.57], [6.37, 1.83, 10.73], [4.75, 4.59, 3.13], [6.35, 3.66, 9.24], [4.77, 4.61, 7.69], [6.3, 3.65, 4.71], [6.38, 3.7, 1.6], [4.74, 4.52, 10.81], [3.17, 7.34, 3.13], [4.76, 6.4, 9.31], [3.17, 7.33, 7.77], [4.72, 6.41, 4.71], [4.78, 6.44, 1.59], [3.17, 7.29, 10.89], [9.51, 1.84, 3.17], [11.13, 0.9, 9.31], [9.57, 1.83, 7.73], [11.1, 0.9, 4.71], [11.1, 0.95, 1.59], [9.52, 1.81, 10.85], [7.93, 4.59, 3.22], [9.54, 3.65, 9.3], [7.96, 4.59, 7.73], [9.46, 3.61, 4.81], [9.55, 3.72, 1.68], [7.92, 4.55, 10.85], [6.33, 7.33, 3.2], [7.94, 6.41, 9.32], [6.35, 7.34, 7.77], [7.84, 6.39, 4.84], [9.39, 7.33, -1.8], [6.34, 7.31, 10.88], [4.75, 10.08, 3.14], [6.35, 9.16, 9.34], [4.76, 10.07, 7.79], [6.31, 9.19, 4.74], [6.36, 9.15, 1.62], [4.77, 10.08, 10.9], [12.69, 1.84, 3.16], [14.35, 0.95, 9.23], [12.71, 1.81, 7.73], [14.29, 0.91, 4.69], [14.26, 0.94, 1.57], [12.79, 1.81, 10.85], [11.1, 4.52, 3.34], [12.73, 3.64, 9.3], [11.13, 4.58, 7.76], [12.75, 3.61, 4.8], [12.65, 3.72, 1.67], [11.13, 4.55, 10.87], [9.44, 7.38, 3.4], [11.12, 6.4, 9.34], [9.53, 7.32, 7.78], [11.11, 6.41, 4.89], [11.08, 6.44, 2.04], [9.52, 7.32, 10.89], [7.92, 10.1, 3.2], [9.52, 9.16, 9.32], [7.92, 10.06, 7.76], [9.49, 9.27, 4.84], [9.51, 9.11, 1.71], [7.94, 10.11, 10.87], [6.34, 12.83, 3.12], [7.93, 11.93, 9.27], [6.33, 12.83, 7.73], [7.92, 11.96, 4.7], [7.93, 11.89, 1.58], [6.41, 12.9, 10.84], [14.27, 4.59, 3.2], [15.87, 3.57, 9.22], [14.3, 4.58, 7.74], [15.9, 3.65, 4.7], [15.83, 3.69, 1.58], [14.34, 4.48, 10.85], [12.75, 7.37, 3.35], [14.3, 6.38, 9.34], [12.71, 7.31, 7.78], [14.36, 6.4, 4.81], [14.22, 6.44, 1.67], [12.71, 7.31, 10.9], [11.1, 10.08, 3.22], [12.7, 9.15, 9.32], [11.11, 10.04, 7.74], [12.71, 9.25, 4.82], [12.67, 9.12, 1.68], [11.1, 10.11, 10.86], [9.51, 12.83, 3.13], [11.1, 11.91, 9.24], [9.51, 12.81, 7.65], [11.1, 11.97, 4.71], [11.1, 11.87, 1.6], [9.5, 12.92, 10.78], [15.86, 7.33, 3.17], [17.44, 6.39, 9.32], [15.87, 7.32, 7.78], [17.47, 6.41, 4.69], [17.43, 6.43, 1.57], [15.88, 7.3, 10.9], [14.27, 10.09, 3.18], [15.87, 9.14, 9.34], [14.3, 10.03, 7.75], [15.88, 9.18, 4.71], [15.84, 9.16, 1.6], [14.28, 10.09, 10.87], [12.69, 12.83, 3.12], [14.29, 11.89, 9.25], [12.7, 12.78, 7.67], [14.28, 11.95, 4.69], [14.27, 11.89, 1.57], [12.69, 12.8, 10.74], [17.45, 10.08, 3.13], [19.05, 9.15, 9.35], [17.47, 10.05, 7.78], [19.03, 9.17, 4.69], [19.04, 9.17, 1.56], [17.46, 10.07, 10.9], [15.86, 12.83, 3.12], [17.47, 11.9, 9.32], [15.9, 12.79, 7.71], [17.45, 11.92, 4.68], [17.45, 11.91, 1.56], [15.85, 12.83, 10.83], [19.03, 12.83, 3.12], [20.64, 11.92, 9.33], [19.06, 12.81, 7.76], [20.61, 11.92, 4.68], [20.62, 11.91, 1.56], [19.05, 12.83, 10.88]]}}, "run_times": ["r²SCAN+rVV10 relaxation of the crystal's own cell in VASP (6 atoms): 355 s on 16 vCPUs (AMD EPYC).", "r²SCAN relaxation in VASP (150 atoms): 372 s on 32 vCPUs (AMD EPYC).", "a leg of a r²SCAN trajectory in VASP, 20 runs (150 atoms): 439 to 7,310 s each on 32 vCPUs (AMD EPYC, Intel Xeon).", "r²SCAN relaxation after a trajectory, in VASP, 2 runs (150 atoms): 383 to 576 s each on 32 vCPUs (AMD EPYC, Intel Xeon).", "single points in VASP (r²SCAN, PBEsol, RPBE), 3 runs (150 atoms): 220 to 409 s each on 32 vCPUs (AMD EPYC, Intel Xeon).", "single point in VASP (r²SCAN), 7 runs (150 atoms): 307 to 1,020 s each on 32 vCPUs (AMD EPYC, Intel Xeon).", "single points in VASP (r²SCAN, HSE06), 3 runs (150 atoms): 2,888 to 3,155 s each on 32 vCPUs (AMD EPYC, Intel Xeon).", "r²SCAN single point in VASP, with Bader's charges by critic2 (150 atoms): 208 s on 32 vCPUs (Intel Xeon)."]}